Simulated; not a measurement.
{"formula": "Ba2Ga7Ge", "space_group": "P-4m2", "property": "optical response and colour of a metal", "method": {"name": "r²SCAN", "program": "dft", "known_error": "In our tests on 21 metals, its reflectance near 633 nm missed the measured one by 4 percentage points in the median, but by 19 to 28 in copper, TiN and AuAl₂, and in an earlier test by 38 in VN."}, "notes": ["The spectrum is that of independent particles, without local fields or spin–orbit coupling. The free electrons' damping isn't calculated, but taken as 0.1 eV. The transitions between bands are smeared by 0.1 eV, and their lifetimes, which would smooth peaks and dips, are left out.", "A reflectance is a flat surface's at normal incidence, and the colour is that of its mirror reflection in daylight. They and ε are means over polarisations. The film is free-standing and has that mean ε, and the sunlight is AM1.5G. The sphere is far smaller than the wavelength, and a value for a range is a mean over photon energy. The dip is the lowest clear local minimum from 390 to 750 nm, and its place is only rough.", "The lowest plasmon is taken as the first energy at which ε₁ rises through zero with an ε₂ under 2, or under 5 if that zero is sharp. The strongest peak of energy loss can lie far higher. Over 8 eV ε₁ often grazes zero, so the plasmon can be many eV wide, and another zero could have counted. Its energy hasn't been tested against measurement."], "structure": {"cell": {"a": 4.61, "c": 10.599}, "sites": [["Ba", "2g", 0, 0.5, 0.2505], ["Ga", "1a", 0, 0, 0], ["Ga", "1b", 0.5, 0.5, 0], ["Ga", "1c", 0.5, 0.5, 0.5], ["Ga", "2g", 0, 0.5, 0.6267], ["Ga", "2g", 0, 0.5, 0.8723], ["Ge", "1d", 0, 0, 0.5]], "relaxed_in": "r²SCAN", "starting_structure": "a calculated one from the Alexandria database"}, "values": {"unscreened_plasma_energy_of_free_electrons_eV": 5.01, "least_unscreened_plasma_energy_over_polarisations_eV": 2.11, "polarisation_of_plasmon_and_onset": "across c", "lowest_plasmon_eV": 12.06, "interband_onset_eV": null, "reflectance_percent": {"450 nm": 61, "550 nm": 59, "633 nm": 58, "650 nm": 58}, "permittivity_at_633_nm": {"ε1": 0.38, "ε2": 25}, "dip_in_reflectance": {"wavelength_nm": 610, "reflectance_percent": 57}, "interband_ε2": {"0.5 eV": 39, "0.75 eV": 28, "1 eV": 26, "1.25 eV": 27, "1.5 eV": 29, "2 eV": 24, "3 eV": 18, "5 eV": 5.7}, "colour_CIELAB": {"L*": 81, "a*": 0, "b*": -2, "C*": 2}, "sunlight_absorbed_by_an_opaque_piece_percent": 38, "daylight_through_a_10_nm_film_percent": 17, "width_of_hyperbolic_range_eV": 0.0, "absorption_of_a_small_sphere_in_water_um2_per_um3": {"400 to 700 nm": 11, "700 to 1350 nm": 4.1}, "mean_interband_ε2_from_800_to_2500_nm": 29}, "ground_state": {"method": "r²SCAN", "program": "dft", "energy_above_hull_meV_per_atom": 21, "magnetic_order": "none"}, "notes_on_the_results": {"notes": ["The free electrons' plasma energy is 5.01 eV (6.0 across c and 2.1 along c). The plasmon is given for light polarised across c, where the crystal conducts best. With the transitions between bands, the lowest plasmon lies at 12.06 eV, where that polarisation's ε₁ rises through zero and ε₂, with the free electrons' part, is 0.34.", "For light polarised across c, the ε₂ of the transitions between bands is already over 1 at 0.3 eV, the lowest energy that is looked at, so no onset is given. A clear window, in which it stays under 1 just above the plasmon, is looked for only where the plasmon lies under 5 eV.", "At 633 nm, by axis, ε is −2.9 + 22i across c and 6.8 + 31i along c.", "The absorption of a small sphere of it in water has no strong, clear peak between 0.5 and 5 eV, but rises to 80 μm² per μm³ by 5 eV. The sphere's plasmon needs ε₁ near −3.5 and a small ε₂.", "From 0.65 eV to 2.54 eV, ε₁ is negative for one polarisation and positive for another. But to count as hyperbolic it has to be larger in size than ε₂ in both, and no such range is 0.05 eV wide. Within that stretch it comes nearest at 0.81 eV, where ε is −31 + 42i across c and 11 + 15i along c."]}, "run_times": {"this_property": ["r²SCAN single point with independent-particle optics (10 atoms, 256 k-points, 128-point k-mesh for the optics, 138 bands, k·p interpolation between the k-points): 2.0 min on 4 vCPUs (AMD EPYC)."]}}